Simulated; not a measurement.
{"formula": "BaSr2LaPd", "space_group": "P4/mmm", "property": "orbital make-up of the electronic states", "method": {"name": "r²SCAN, with Löwdin's projections of the states", "program": "our DFT code", "known_error": "In our tests on 61 crystals, our DFT code and VASP agreed within 0.05 eV on a centre and 1 point on a share nine times in ten, but another choice of orbitals often changes a share by 10 to 60% of itself, and typically moves a centre by 0.1 eV, or by 0.3 for an early metal's d and 0.7 for a metal's p."}, "notes": ["Our DFT code projects the states on free atoms' orbitals, made orthogonal by Löwdin's method, and our own script averages over energy, so counts and shares are approximate.", "A shell's centre is the mean energy of the middle 80% of its filled states, over all its element's atoms, and its marks are the means around their 10% and 90% points. Its count includes its share of the bonds, so a formally empty shell has one too.", "Energies are from the Fermi level, and states are counted down to −12 eV, or −17 for Ba 5p and La 5d. A shell may have gaps between its marks, so its centre is a mean and needn't be a level. Weight in a distant band can pull a mark far out, and the centre too.", "Densities of states are of both spins, and are converged to about 5%, except beside narrow peaks and in dips. Those at the Fermi level are averaged over about 0.1 eV, so beside a steep edge they take in its tail.", "The rest of the states lies in shells that aren't named, such as most elements' outer s, or in no orbital, as between the atoms. Most metals' empty p shells aren't projected on, so their neighbours' counts and shares take in part of that weight.", "The empty d shells of Ba and Sr are projected on for the shares, and not for the counts.", "The d shells of Ba, Sr and La are wide enough to take in part of the neighbours' states, so their weight in the filled states and at the Fermi level can be too high.", "The f shell of La is empty in the free atom, so its count is mixed in from other states, and its weight in the filled states and at the Fermi level depends much on the projection.", "These states are calculated without spin–orbit coupling, which would split Ba 5p."], "structure": {"cell": {"a": 6.266, "c": 5.681}, "sites": [["Ba", "1a", 0, 0, 0], ["Sr", "2e", 0, 0.5, 0.5], ["La", "1c", 0.5, 0.5, 0], ["Pd", "1d", 0.5, 0.5, 0.5]], "relaxed_in": "r²SCAN", "starting_structure": "a calculated one from the Alexandria database"}, "values": {"filled_shells": {"Ba 5p": {"electrons_per_atom": 6.0, "centre_eV": -14.72, "lower_mark_eV": -14.8, "upper_mark_eV": -14.7}, "La 5d": {"electrons_per_atom": 2.4, "centre_eV": -1.17, "lower_mark_eV": -3.7, "upper_mark_eV": -0.2}, "La 4f": {"electrons_per_atom": 0.1, "centre_eV": -2.23, "lower_mark_eV": -3.6, "upper_mark_eV": -0.1}, "Pd 4d": {"electrons_per_atom": 9.4, "centre_eV": -3.37, "lower_mark_eV": -3.7, "upper_mark_eV": -3.1}}, "states_at_the_fermi_level_per_eV_per_atom": 0.81, "mean_states_per_eV_per_atom_in_ranges_from_the_fermi_level": {"−1.5 to 0 eV": 0.84, "−0.3 to 0 eV": 0.93, "0 to 0.3 eV": 1.13, "0 to 1.5 eV": 1.73}, "shares_at_the_fermi_level_percent": {"La 5d": 29, "Sr 4d": 26, "Ba 5d": 26, "La 4f": 2, "Pd 4d": 2, "the rest": 15}, "states_at_the_fermi_level_per_eV_per_atom_of_its_element": {"Ba 5d": 1.04, "Sr 4d": 0.53, "La 5d": 1.16, "La 4f": 0.092, "Pd 4d": 0.076}}, "ground_state": {"method": "r²SCAN", "program": "our DFT code", "energy_above_hull_meV_per_atom": 94, "magnetic_order": "none"}, "notes_on_the_results": {"notes": ["Within 1.5 eV of the Fermi level the density of states, per eV and atom and averaged over about 0.1 eV, is highest (5.57) at the upper end of that range. Within 1.5 eV of the Fermi level it is lowest (0.35) at −1.15 eV."]}, "run_times": {"this_property": ["Our DFT code, r²SCAN single point with density of states, 2 runs (5 atoms, 6×6×6 k-mesh, 1,452-point k-mesh for the density of states): 27 to 36 s each on 4 vCPUs (AMD EPYC).", "Of these, the runs added for the analysis of the shells (methods run: r²SCAN) used 2.4 vCPU-minutes.", "Of these, the runs added for the analysis of the Fermi level (methods run: r²SCAN) used 1.8 vCPU-minutes.", "A calculation may also rest on runs that weren't added for it."]}}